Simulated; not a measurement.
{"formula": "YCrBr6", "space_group": "C2", "property": "magnetic ground state among collinear orders", "method": {"name": "r²SCAN+U+rVV10 (U = 1 eV on Cr)", "program": "dft", "known_error": "On oxides and halides with a U in our tests, it told rightly whether a magnet has a net moment or is an antiferromagnet in 158 of 184, missed measured ordered moments by 0.3 μB on average, and gave an order to 10 of 11 that really have none. Its competing phases and elements may have used any of our builds. Put on one zero, their energies agreed within 0.13 meV per atom in nine of ten, but about one magnetic run in fifty ended in another state."}, "notes": ["The moments are spins alone, and a site's is that within a sphere whose radius is about 0.4 of its atom's shortest bond.", "In our tests on five chlorides and bromides, the gap in r²SCAN with a U was up to 1.5 eV too narrow."], "caution": "Some of these results are doubtful; see the notes after them.", "values": {"magnetic_order": "ferromagnetic", "kind_of_order_is_decided_in_this_method": false, "net_moment_μB_per_formula_unit": 3.0, "magnetisation_T": 0.14, "site_moments_μB": {"Cr": 2.91}, "list_of_orders": [{"order": "parallel spins", "energy_meV_per_magnetic_atom": 0}, {"order": "spins opposed in all of the Cr–Cr pairs at 6.61 Å and none at 6.71 Å", "energy_meV_per_magnetic_atom": 0.1}, {"order": "spins opposed in none of the Cr–Cr pairs at 6.61 Å and 2/3 at 6.71 Å", "energy_meV_per_magnetic_atom": 0.5}, {"order": "spins opposed in all of the Cr–Cr pairs at 6.61 Å and 2/3 at 6.71 Å", "energy_meV_per_magnetic_atom": 0.9}]}, "structure": {"cell": {"a": 6.716, "b": 11.621, "c": 6.613, "beta": 109.57}, "sites": [["Y", "2a", 0, 0, 0], ["Cr", "2a", 0, 0.3326, 0], ["Br", "4c", 0.2266, 0.3319, 0.763], ["Br", "4c", 0.2297, 0.1809, 0.2448], ["Br", "4c", 0.2309, 0.4848, 0.2418]], "relaxed_in": "r²SCAN+U+rVV10 (U = 1 eV on Cr)", "starting_structure": "a calculated one from the Open Quantum Materials Database"}, "ground_state": {"method": "r²SCAN+U+rVV10", "program": "dft", "energy_above_hull_meV_per_atom": 22}, "notes_on_the_results": {"notes": ["By their coarse meshes of k-points, the list's energies can be several meV off.", "The lowest orders that were compared lie within 1 meV per magnetic atom of each other, so in this method the crystal would order only below about 10 K, if at all, unless other pairs of spins couple more strongly.", "The magnetic order is undecided, since the lowest states are too close to rank with confidence. One of them has opposed spins and no net moment, and the values are for another.", "This is the lowest state found from seven collinear starts. The list's distances and energies, per Cr, are from rougher runs with fewer k-points, on the structure relaxed from parallel spins. With the full k-points, and relaxed only where that promised a gain, the best other state lies 0.1 meV per Cr higher. The gap depends on the order: in r²SCAN+U+rVV10 and on the same k-points, another state, with opposed spins and no net moment, has a gap that is 0.20 eV wider. The list leaves out the state without moments, which lies at +3273."]}}